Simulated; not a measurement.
{"material": "amorphous SiO₂/largely crystalline HfO₂ with an oxide layer of 75% Ga and 25% Pr", "family": "dipole layers between amorphous silica and largely crystalline hafnia", "design": {"dopant": "Ga", "codopant": "Pr", "share": 25}, "added_cations_1e14_per_cm2": {"Ga": 5.44, "Pr": 1.81}, "method": "Learned potentials made this structure. NEP89 quenched the two films, and PET-MAD relaxed them, and then, with every mass set to 25 u, melted the middle of the stack at 5000 K, held it at 3200 K for 4.5 ps, cooled it to 1400 K in 9 ps and then to 100 K, and relaxed it. r²SCAN in our DFT code at 500 eV (PAW, Γ point, dipole correction) then relaxed it for up to 12 steps, towards 0.12 eV/Å. Atoms tagged 0 stayed where the potentials put them, and those tagged 2 moved as one body. The undoped stacks' and crystalline oxides' values were calculated beforehand in our DFT code, with the same PAW files. A threshold shift is the vacuum step of a blank, which is the same stack with a layer of HfO₂, less this stack's. The learned potential is poor for open 4f shells, so it melted La in place of Pr, and only the DFT relaxation tells the two apart. There Pr is trivalent, with its 4f electrons held in the core, so their levels are left out of the gap.", "check_against_measurements": "This method missed its check: for six elements, differences between mean shifts were 0.32 V off, where 0.25 was allowed and predicting no change gives 0.44. That supports a large change's direction, and not its size. The other quantities are unchecked. No measured shift was compared for Ga. No measured shift was compared for Pr.", "limits": "There is no silicon channel, gate metal or fixed charge, and the layer was put at the interface by hand. The potentials have no explicit long-range electrostatics. PET-MAD's energies favour large dipoles more than r²SCAN's do, so it probably exaggerates differences between layers. The slab's free faces can set its gap. The melt's height is fixed by an assumed volume for each oxide, which the added thickness mostly repeats.", "note": "This is one small glass. Its step scatters from glass to glass by 0.6 to 1.2 V, depending on the layer, so only the mean of many is a prediction. A state's shares are as our DFT code divides it among the atoms, and another division would give other shares.", "caution": "Some of these results are doubtful; see the notes after them.", "zero_of_the_shifts": "The blank only adds HfO₂ to HfO₂, which should shift nothing, yet its vacuum step lies 0.26 ± 0.05 V from that of the stack with no layer, for an unknown cause. So the zero of these shifts is unsure by about that much, and those from the blank were mostly more negative than the measured ones. This layer's mean shift is negative from the blank and positive from the stack with no layer, so the calculation doesn't show which way it moves a threshold.", "threshold_shift_of_all_cells_V": {"mean": -0.034, "standard_error": 0.068, "cells": 127, "mean_from_the_stack_with_no_layer": 0.227}, "r2SCAN": {"vacuum_step_hafnia_less_silica_eV": -1.874, "slab_gap_eV": 4.062, "highest_filled_state_shares": {"O": 0.95, "Si": 0.03, "Hf": 0.0, "Ga": 0.01, "Pr": 0.01}, "lowest_empty_state_shares": {"O": 0.53, "Si": 0.02, "Hf": 0.23, "Ga": 0.2, "Pr": 0.02}, "threshold_shift_V": 0.172, "largest_force_left_eV_per_angstrom": 0.54, "dopants": {"Ga": {"effective_coordination_number": 4.01, "oxygen_bond_angstrom": 1.863, "share_of_its_oxygens_on_Si": 0.42, "share_of_its_oxygens_on_Hf": 0.67}, "Pr": {"effective_coordination_number": 5.66, "oxygen_bond_angstrom": 2.388, "share_of_its_oxygens_on_Si": 0.55, "share_of_its_oxygens_on_Hf": 0.55}}, "Si_O_Si_bridges": 40, "oxygens_on_one_Si": 16, "O_O_bonds": 0}, "structure_from_the_learned_potentials": {"cell_angstrom": [10.5, 10.5, 29.0], "elements": "O O O O O Si Si Si Si O Si Si O O O O O O O O Si Si O O Si Si O O O O Si O O Si Si O O Si O O Si Si Si Si O Si O O O O O O Si Si O O O Si O O O O O Si O O O O O Si O O Hf O Hf Hf Hf Hf O O O O O O O O O O O Hf O O O O O O O O O O O O O O Hf Hf Hf O O O O O Hf Hf Hf O O O O O Hf Hf Hf Hf Hf Hf O Hf O Hf Hf O O O O O Hf Hf O O Hf O O O O O O O Ga O O O Ga Pr O O O Ga Ga Ga Pr O Ga O", "tags": "01101001111001001110010101100011110000111111101110000111000000000011100122111121112121122122212112121221121221212121121212212222112211112122211211111111111111111111", "positions_angstrom": [[1.5, 6.109, 8.745], [0.009, 1.453, 11.896], [6.31, 10.371, 15.734], [9.453, 1.032, 5.418], [9.215, 9.577, 11.944], [4.208, 8.184, 6.423], [9.647, 2.476, 6.213], [10.49, 8.546, 11.788], [7.027, 9.432, 14.576], [3.664, 9.365, 10.506], [7.059, 4.071, 9.663], [3.072, 6.487, 8.612], [7.533, 4.379, 8.114], [9.775, 5.79, 9.996], [8.498, 3.562, 5.8], [2.8, 2.696, 7.737], [2.052, 1.53, 9.952], [0.648, 3.661, 10.778], [3.849, 4.523, 11.93], [9.347, 2.106, 7.776], [7.524, 4.675, 6.528], [9.762, 4.52, 11.026], [7.769, 8.031, 7.857], [9.79, 4.762, 18.298], [6.704, 9.218, 7.887], [0.119, 6.853, 9.139], [10.473, 7.386, 12.898], [3.265, 4.152, 5.653], [8.193, 6.123, 6.144], [9.105, 8.671, 5.617], [1.334, 2.26, 11.227], [3.731, 10.265, 15.951], [9.294, 0.531, 9.854], [6.41, 1.879, 11.384], [9.963, 10.041, 5.93], [0.976, 9.902, 5.41], [5.645, 8.907, 6.702], [2.952, 1.328, 8.602], [5.559, 0.504, 11.227], [9.492, 4.74, 12.587], [4.701, 5.671, 11.201], [4.852, 7.73, 13.682], [9.181, 0.619, 11.421], [3.439, 1.412, 15.721], [8.425, 3.786, 10.474], [2.338, 2.895, 6.181], [7.892, 1.427, 11.872], [3.736, 6.488, 10.136], [6.062, 5.182, 10.372], [3.351, 7.867, 7.776], [0.69, 3.065, 6.048], [9.98, 10.101, 7.552], [4.397, 5.188, 6.291], [4.93, 10.194, 9.988], [5.952, 9.15, 9.319], [1.166, 9.631, 12.135], [5.934, 4.643, 6.088], [2.359, 10.478, 6.025], [3.961, 5.355, 7.859], [3.424, 9.337, 5.603], [2.252, 0.192, 7.657], [2.692, 1.472, 5.43], [4.458, 0.77, 8.866], [8.807, 7.499, 6.75], [10.143, 7.243, 7.613], [4.354, 6.725, 5.676], [0.241, 8.087, 10.226], [6.347, 2.615, 9.916], [5.832, 2.776, 12.572], [9.003, 0.622, 8.333], [7.481, 0.161, 7.904], [3.343, 8.408, 13.509], [3.983, 5.016, 23.161], [5.133, 3.264, 23.586], [8.142, 8.52, 19.436], [5.315, 10.167, 17.531], [0.394, 6.528, 18.118], [0.276, 0.086, 18.129], [10.383, 3.274, 23.59], [9.324, 10.143, 19.439], [7.528, 8.009, 15.114], [4.104, 8.297, 17.614], [2.691, 3.272, 23.537], [9.452, 6.192, 15.466], [5.454, 5.016, 21.772], [1.674, 3.283, 20.03], [9.285, 6.792, 19.729], [5.453, 8.517, 21.77], [10.38, 10.273, 23.585], [2.775, 8.373, 15.884], [7.938, 10.272, 23.535], [7.98, 8.521, 21.578], [5.454, 1.519, 21.767], [1.864, 1.523, 15.51], [2.689, 10.269, 23.532], [9.689, 2.072, 18.764], [1.776, 4.83, 18.052], [2.733, 1.524, 21.577], [1.64, 8.998, 17.751], [2.731, 8.523, 21.573], [6.825, 1.114, 17.866], [5.13, 10.268, 23.582], [5.128, 6.766, 23.585], [9.464, 8.077, 17.639], [5.484, 6.826, 18.178], [1.319, 10.274, 22.059], [2.979, 1.533, 19.482], [7.982, 5.02, 21.58], [10.379, 6.77, 23.586], [4.018, 6.756, 19.597], [7.937, 6.774, 23.536], [6.86, 10.191, 20.026], [6.572, 3.268, 22.06], [7.978, 1.396, 19.506], [1.322, 3.274, 22.062], [1.6, 10.287, 19.956], [6.661, 8.592, 17.923], [7.983, 1.523, 21.579], [4.094, 10.34, 19.196], [7.94, 3.272, 23.537], [3.202, 4.844, 19.434], [3.981, 8.517, 23.158], [9.232, 8.521, 23.163], [8.106, 5.189, 19.382], [6.568, 6.768, 22.061], [9.235, 5.02, 23.164], [2.687, 6.773, 23.528], [3.986, 1.518, 23.161], [1.48, 6.978, 19.742], [7.835, 1.366, 15.958], [6.57, 10.269, 22.06], [0.203, 8.523, 21.773], [4.255, 3.092, 19.411], [7.19, 3.329, 19.769], [4.758, 4.958, 17.846], [6.777, 3.17, 16.264], [9.235, 1.523, 23.164], [2.834, 8.596, 19.389], [0.205, 1.527, 21.774], [2.732, 5.018, 21.575], [1.317, 6.772, 22.057], [1.022, 9.037, 14.985], [2.392, 2.184, 12.441], [0.203, 5.022, 21.771], [6.689, 6.737, 19.889], [8.181, 0.025, 14.283], [9.547, 0.456, 16.6], [4.196, 2.318, 14.633], [0.218, 7.348, 14.742], [1.57, 1.676, 18.069], [5.15, 6.698, 12.449], [9.055, 2.536, 14.858], [4.008, 2.983, 12.923], [8.173, 4.465, 14.337], [5.907, 8.969, 13.486], [1.453, 6.829, 16.209], [4.231, 1.787, 17.179], [8.282, 7.219, 16.52], [0.552, 3.328, 18.505], [2.847, 9.193, 12.008], [0.207, 0.691, 14.343], [4.561, 7.286, 15.219], [5.41, 3.241, 17.506], [7.332, 5.952, 17.541]]}, "structure_after_r2SCAN": {"cell_angstrom": [10.5, 10.5, 29.0], "elements": "O O O O O Si Si Si Si O Si Si O O O O O O O O Si Si O O Si Si O O O O Si O O Si Si O O Si O O Si Si Si Si O Si O O O O O O Si Si O O O Si O O O O O Si O O O O O Si O O Hf O Hf Hf Hf Hf O O O O O O O O O O O Hf O O O O O O O O O O O O O O Hf Hf Hf O O O O O Hf Hf Hf O O O O O Hf Hf Hf Hf Hf Hf O Hf O Hf Hf O O O O O Hf Hf O O Hf O O O O O O O Ga O O O Ga Pr O O O Ga Ga Ga Pr O Ga O", "tags": "01101001111001001110010101100011110000111111101110000111000000000011100122111121112121122122212112121221121221212121121212212222112211112122211211111111111111111111", "positions_angstrom": [[1.5, 6.109, 8.745], [0.018, 1.496, 11.84], [7.143, 10.443, 15.414], [9.453, 1.032, 5.418], [9.391, 9.478, 11.832], [4.208, 8.184, 6.423], [9.647, 2.476, 6.213], [10.76, 8.598, 11.684], [7.862, 9.605, 14.186], [3.587, 9.296, 10.334], [7.08, 4.013, 9.64], [3.072, 6.487, 8.612], [7.533, 4.379, 8.114], [9.74, 5.9, 10.003], [8.498, 3.562, 5.8], [2.8, 2.696, 7.737], [2.086, 1.61, 9.966], [0.616, 3.768, 10.8], [3.945, 4.801, 12.056], [9.347, 2.106, 7.776], [7.524, 4.675, 6.528], [9.72, 4.633, 11.032], [7.769, 8.031, 7.857], [10.591, 4.91, 17.969], [6.704, 9.218, 7.887], [0.145, 6.885, 9.12], [11.019, 7.44, 12.773], [3.265, 4.152, 5.653], [8.193, 6.123, 6.144], [9.105, 8.671, 5.617], [1.304, 2.359, 11.183], [4.581, 10.456, 15.68], [9.333, 0.532, 9.852], [6.364, 1.786, 11.28], [9.963, 10.041, 5.93], [0.976, 9.902, 5.41], [5.645, 8.907, 6.702], [2.952, 1.328, 8.602], [5.437, 0.439, 11.21], [9.445, 4.969, 12.562], [4.813, 5.774, 11.128], [5.504, 7.977, 13.349], [9.207, 0.573, 11.437], [3.973, 1.5, 15.64], [8.438, 3.81, 10.485], [2.338, 2.895, 6.181], [7.81, 1.253, 11.775], [3.767, 6.518, 10.107], [6.046, 5.109, 10.281], [3.351, 7.867, 7.776], [0.69, 3.065, 6.048], [9.98, 10.101, 7.552], [4.397, 5.188, 6.291], [4.886, 10.134, 9.928], [5.963, 9.124, 9.315], [1.373, 9.772, 12.038], [5.934, 4.643, 6.088], [2.359, 10.478, 6.025], [3.961, 5.355, 7.859], [3.424, 9.337, 5.603], [2.252, 0.192, 7.657], [2.692, 1.472, 5.43], [4.458, 0.77, 8.866], [8.807, 7.499, 6.75], [10.143, 7.243, 7.613], [4.354, 6.725, 5.676], [0.444, 8.139, 10.134], [6.429, 2.52, 9.812], [5.748, 2.752, 12.366], [9.003, 0.622, 8.333], [7.481, 0.161, 7.904], [4.047, 8.817, 13.344], [4.923, 5.224, 22.83], [6.073, 3.473, 23.254], [9.114, 8.783, 19.138], [6.147, 10.341, 17.206], [1.192, 6.659, 17.712], [1.137, 0.273, 17.65], [11.323, 3.483, 23.258], [10.259, 10.43, 19.119], [8.611, 8.279, 14.71], [5.015, 8.494, 17.306], [3.631, 3.481, 23.205], [10.371, 6.496, 15.622], [6.394, 5.224, 21.441], [2.534, 3.553, 19.712], [10.179, 6.976, 19.338], [6.393, 8.726, 21.438], [11.32, 10.482, 23.253], [3.578, 8.588, 15.577], [8.878, 10.48, 23.204], [8.92, 8.73, 21.247], [6.394, 1.728, 21.436], [2.398, 1.238, 15.645], [3.629, 10.478, 23.201], [10.462, 2.288, 18.221], [2.571, 4.989, 17.665], [3.673, 1.733, 21.246], [2.568, 9.243, 17.409], [3.671, 8.732, 21.241], [7.619, 1.286, 17.562], [6.07, 10.477, 23.251], [6.068, 6.975, 23.253], [10.405, 8.455, 17.402], [6.343, 7.02, 17.892], [2.259, 10.483, 21.728], [3.887, 1.722, 19.171], [8.922, 5.229, 21.249], [11.319, 6.979, 23.254], [4.927, 6.98, 19.327], [8.877, 6.983, 23.204], [7.781, 10.37, 19.683], [7.512, 3.477, 21.729], [8.862, 1.601, 19.156], [2.262, 3.483, 21.73], [2.516, 10.463, 19.636], [7.638, 8.747, 17.54], [8.923, 1.732, 21.248], [5.002, 10.521, 18.92], [8.88, 3.48, 23.206], [3.978, 5.139, 19.08], [4.921, 8.726, 22.827], [10.172, 8.73, 22.832], [8.954, 5.394, 19.058], [7.508, 6.976, 21.729], [10.175, 5.229, 22.833], [3.627, 6.982, 23.197], [4.926, 1.726, 22.829], [2.411, 7.093, 19.333], [8.581, 1.539, 15.68], [7.51, 10.478, 21.728], [1.143, 8.732, 21.442], [5.105, 3.366, 19.066], [8.083, 3.53, 19.475], [5.512, 5.225, 17.486], [7.417, 3.33, 16.0], [10.175, 1.732, 22.833], [3.708, 8.801, 19.062], [1.145, 1.735, 21.442], [3.672, 5.226, 21.244], [2.257, 6.98, 21.726], [1.778, 9.205, 14.689], [2.346, 2.358, 12.455], [1.143, 5.231, 21.44], [7.6, 6.948, 19.562], [8.909, 0.335, 13.897], [10.209, 0.516, 16.259], [4.304, 2.618, 14.565], [0.959, 7.561, 14.563], [2.392, 1.895, 17.912], [5.467, 6.924, 12.122], [9.851, 2.775, 14.777], [4.059, 3.17, 12.828], [8.923, 4.817, 14.737], [6.724, 9.048, 13.158], [2.342, 7.02, 15.913], [4.927, 1.929, 16.985], [9.036, 7.72, 16.373], [1.381, 3.512, 18.191], [3.048, 9.242, 11.975], [0.84, 0.853, 14.072], [5.32, 7.502, 14.884], [6.066, 3.454, 17.254], [8.169, 6.149, 17.163]]}, "notes_on_the_results": {"known_limit": "Where our DFT code holds a lanthanide's 4f shell in the core, it uses pslibrary's PAW files with an added f projector. That projector was set by agreement with VASP, so a repeat in VASP isn't wholly independent. "}, "run_times": ["melt and quench of 2 cells with the learned potential PET-MAD, 64 runs (164 atoms): 2,189 to 5,315 s each on 4 vCPUs (AMD EPYC, Intel Xeon).", "r²SCAN relaxation in our DFT code, 127 runs (164 atoms): 112 to 1,288 s each on 16 vCPUs (AMD EPYC, Intel Xeon).", "HSE06 single point in our DFT code, 4 runs (164 atoms): 423 to 804 s each on 16 vCPUs (AMD EPYC, Intel Xeon).", "r²SCAN relaxation in our DFT code (164 atoms): 599 s on 16 vCPUs (AMD EPYC)."]}